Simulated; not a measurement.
{"formula": "LiZnPS4", "space_group": "I-4", "property": "electric field gradients and quadrupole couplings", "method": {"name": "r²SCAN", "program": "dft", "known_error": "In our tests on 74 crystals, 83 quadrupole couplings of various elements lay typically 10% from the measured ones, and within 25% four times in five, though small ones can be far off."}, "notes": ["The gradients are for atoms at rest. Vzz is the tensor's principal value of largest size. A coupling is the size of eQVzz/h, for the isotope's tabulated quadrupole moment Q (Stone, IAEA, INDC(NDS)-0833, 2021).", "The remaining notes are on the crystal's structure and ground state.", "The gap in r²SCAN is typically 20 to 30% too narrow, by our tests."], "values": {"sites": {"Li": {"Vzz_1e21_V_per_m2": 0.057, "asymmetry": 0.0, "isotope": "7Li", "quadrupole_coupling_size_MHz": 0.055, "highest_NQR_line_MHz": 0.028}, "Zn": {"Vzz_1e21_V_per_m2": 1.38, "asymmetry": 0.0, "Vzz_axis": "along c", "isotope": "67Zn", "quadrupole_coupling_size_MHz": 4.08, "highest_NQR_line_MHz": 1.22}, "P": {"Vzz_1e21_V_per_m2": 0.158, "asymmetry": 0.0}, "S": {"Vzz_1e21_V_per_m2": 18.7, "asymmetry": 0.41, "isotope": "33S", "quadrupole_coupling_size_MHz": 31.4, "highest_NQR_line_MHz": 16.1}}}, "structure": {"cell": {"a": 5.772, "c": 8.973}, "sites": [["Li", "2a", 0, 0, 0], ["Zn", "2b", 0, 0, 0.5], ["P", "2c", 0, 0.5, 0.25], ["S", "8g", 0.2095, 0.2764, 0.3659]], "relaxed_in": "r²SCAN", "starting_structure": "a measured one from the Crystallography Open Database"}, "ground_state": {"method": "r²SCAN", "program": "dft", "energy_above_hull_meV_per_atom": 0, "magnetic_order": "none"}, "run_times": {"this_property": ["r²SCAN single point with electric field gradients (7 atoms, 245 k-points): 7 s on 4 vCPUs (AMD EPYC)."]}}